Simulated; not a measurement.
{"formula": "MgCN2", "space_group": "R-3m", "property": "surface energy and band edges", "of": {"face": "(1 0 -1 4)", "termination": "N, with MgC at 0.76 Å beneath it as cut"}, "method": {"name": "r²SCAN on a slab, with HSE06 for the band edges that are marked so", "program": "dft", "known_error": "In our tests on ten faces, ionisation energies were on average 0.4 eV off in HSE06 and 0.8 in r²SCAN, and up to 1.1 and 1.7 too low (MgO), and seven faces' affinities 0.3 and 0.4 eV off on average, and up to 0.9 and 1.2; the surface energy is untested."}, "notes": ["The band edges are the crystal's own, and leave out the face's states in the gap.", "The cut breaks 20.3 Mg–N (2.20 Å) bonds per nm², for the two new faces together.", "The slab is bare and stoichiometric. A learned potential (PET-OMat) chose its cut and starting positions, from which r²SCAN relaxed it, with its middle held. A reconstruction may have been missed.", "The remaining notes are on the crystal's structure and ground state.", "The gap in r²SCAN is typically 20 to 30% too narrow, by our tests."], "caution": "The crystal's structure or ground state is in some doubt; see the notes after the results.", "structure": {"cell": {"a": 3.264, "c": 14.125}, "sites": [["Mg", "3a", 0, 0, 0], ["C", "3b", 0, 0, 0.5], ["N", "6c", 0, 0, 0.4134]], "relaxed_in": "r²SCAN", "starting_structure": "a calculated one from the Materials Project", "slab": {"atoms": 40, "thickness_A": 22.1, "surface_cell": {"a": 3.26, "b": 6.03, "gamma": 90.0}}}, "values": {"surface_energy_J_per_m2": 1.24, "ionisation_energy_eV": 6.31, "electron_affinity_eV": 2.02, "ionisation_energy_hse06_eV": 6.8, "electron_affinity_hse06_eV": 1.71, "gap_at_face_eV": 3.54, "filled_surface_states_above_valence_top_eV": 0.75, "tensile_surface_stress_averaged_over_directions_N_per_m": -1.5, "outer_atoms_move_out_from_slab_middle_A": {"N": -0.28}}, "ground_state": {"method": "r²SCAN", "program": "dft", "energy_above_hull_meV_per_atom": 0, "magnetic_order": "none"}, "notes_on_the_results": {"notes": ["The remaining notes are on the crystal's structure and ground state.", "Learned potentials relaxed some other structures of this formula and put them higher, and DFT didn't calculate them, so one may still be lower."]}, "run_times": {"this_property": ["The learned potential PET-OMat, screening and relaxations of candidate slabs, 3 runs (at most 128 atoms): from 45 s (1 face) to 5.2 min (13 faces) on 16 vCPUs (AMD EPYC), summing to 6.9 min.", "r²SCAN relaxation in a fixed cell, 6 runs (cell with vacuum): from 12 s (28 atoms, 15 k-points, 4 steps) to 52 s (28 atoms, 12 k-points, 5 steps) on 16 vCPUs, summing to 2.8 min.", "r²SCAN single point, 10 runs: from 7 s (24 atoms, 12 k-points, cell with vacuum) to 53 s (28 atoms, 28 k-points, cell with vacuum) on 4 vCPUs, summing to 3.8 min.", "r²SCAN single point, 2 runs (cell with vacuum): 13 s (40 atoms, 28 k-points) and 39 s (44 atoms, 16 k-points) on 16 vCPUs.", "r²SCAN single point with band energies, 3 runs (cell with vacuum): from 10 s (32 atoms, 28 k-points, bands at 37 k-points) to 45 s (40 atoms, 28 k-points, bands at 28 k-points) on 16 vCPUs, summing to 88 s.", "r²SCAN single point with band energies, 2 runs (4 atoms, bands at 1 k-point): 2 s (108 k-points) and 2 s (196 k-points) on 4 vCPUs (AMD EPYC).", "HSE06 single point with band energies (4 atoms, 108 k-points, bands at 3 k-points): 4 s on 16 vCPUs (AMD EPYC).", "HSE06 single point, 3 runs (cell with vacuum): from 57 s (24 atoms, 12 k-points) to 2.0 min (28 atoms, 9 k-points) on 16 vCPUs, summing to 4.2 min.", "Together these used 4.6 vCPU-hours.", "These runs were for 3 cuts of its faces together."]}}